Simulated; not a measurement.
{"material": "amorphous B₇₁N₂₉ at 2.458 g/cm³", "nominal_atomic_percent": {"B": 71.0, "N": 29.0}, "how_its_cells_were_made": "Learned potentials (NEPs) cooled 6 melts of about 100 atoms (starting temperature 3600 to 3900 K) at 8.2 to 33 K/ps, at the stated density. Of several coolings of each, the amorphous one of lowest energy was annealed by the learned potential PET-MAD. The amorphous ones were 4 from NEP89. VASP, in r²SCAN+rVV10 without spin, then relaxed each glass's atoms at 0 K. Springs hindered gas molecules from forming while it was hot. The density is an input. So fast a quench leaves far more dangling bonds than a real film has, and the composition may really crystallise or unmix.", "cell": "Number 3 of 4. One cell's values scatter about the glass's.", "atoms_in_the_cell": {"B": 71, "N": 29}, "structure": {"method": "A learned potential's quench, last relaxed in r²SCAN+rVV10 by our DFT code.", "cubic_cell_side_angstrom": 9.256, "positions_angstrom": {"B": [[6.97, 5.59, 1.29], [2.33, 2.52, 6.24], [1.36, 2.56, 2.02], [1.96, 3.22, 3.62], [3.12, 3.12, 2.35], [0.66, 2.37, 4.48], [9.0, 4.23, 0.81], [6.49, 0.38, 7.69], [4.5, 6.38, 6.85], [5.19, 0.7, 8.66], [4.24, 0.88, 1.69], [6.03, 6.99, 1.75], [2.5, 7.9, 3.77], [8.17, 7.63, 8.1], [3.43, 5.92, 0.79], [4.31, 4.55, 0.22], [2.71, 1.86, 1.31], [0.06, 4.54, 7.47], [5.82, 5.28, 2.6], [0.85, 9.12, 1.21], [4.29, 8.78, 0.41], [4.39, 1.99, 7.94], [0.73, 0.56, 6.05], [3.83, 2.28, 5.21], [2.86, 0.21, 3.57], [2.55, 4.08, 7.18], [6.74, 0.18, 1.31], [6.16, 6.31, 9.18], [2.97, 7.28, 6.46], [3.52, 1.85, 3.68], [2.68, 2.43, 7.93], [6.72, 4.81, 3.97], [2.37, 5.6, 3.62], [8.35, 8.01, 2.49], [2.42, 9.03, 6.86], [5.59, 0.12, 3.76], [5.26, 3.33, 7.3], [1.76, 0.7, 2.26], [0.83, 7.22, 4.1], [4.64, 7.2, 0.74], [1.58, 6.3, 6.36], [8.51, 0.58, 9.07], [5.86, 4.23, 1.14], [8.94, 5.41, 2.83], [2.76, 8.55, 5.3], [3.41, 0.5, 8.33], [8.05, 8.13, 5.1], [4.23, 4.51, 1.92], [7.92, 2.41, 1.59], [2.85, 0.32, 0.85], [7.2, 4.07, 6.28], [4.15, 4.65, 6.78], [5.13, 1.88, 6.32], [8.26, 2.1, 4.18], [3.87, 3.64, 8.25], [1.07, 6.77, 1.58], [6.19, 6.89, 6.76], [7.55, 1.05, 5.52], [4.34, 6.31, 2.35], [4.07, 7.21, 5.07], [5.58, 8.0, 4.77], [2.0, 1.44, 9.05], [6.8, 1.31, 3.79], [1.31, 6.3, 8.51], [4.45, 6.18, 8.61], [7.39, 3.59, 8.69], [3.46, 1.3, 6.66], [3.19, 3.91, 5.5], [4.98, 3.56, 5.61], [8.9, 5.34, 5.19], [1.09, 8.7, 7.94]], "N": [[0.17, 7.87, 1.49], [0.38, 7.4, 8.07], [1.96, 6.29, 0.53], [8.57, 4.51, 6.27], [6.3, 4.12, 5.14], [3.44, 6.67, 3.61], [7.89, 1.03, 1.0], [1.08, 1.92, 5.76], [7.49, 2.21, 3.03], [8.74, 7.87, 3.82], [1.43, 5.19, 7.44], [8.66, 0.06, 5.75], [6.87, 3.24, 0.76], [6.65, 3.66, 7.52], [6.43, 1.06, 6.4], [0.11, 3.07, 1.57], [4.32, 0.62, 3.13], [5.41, 0.62, 0.88], [0.73, 0.5, 8.98], [8.17, 5.16, 3.97], [0.63, 6.38, 5.33], [2.41, 4.43, 4.36], [8.77, 4.04, 8.65], [6.98, 6.74, 7.98], [7.74, 9.01, 8.18], [1.09, 6.02, 2.9], [6.74, 7.54, 5.51], [8.41, 5.38, 1.49], [6.91, 8.21, 2.07]]}}, "density": {"method": "It's an input.", "g_per_cm3": 2.46}, "pressure": {"method": "The static pressure at that density, in r²SCAN+rVV10 by our DFT code.", "known_error": "It was within 1.5 GPa of VASP's in 19 films. It depends on the quench, and isn't a prediction of a deposited film's stress.", "gpa": 2.0}, "thermal_conductivity": {"method": "Calculated by the harmonic theory of Allen and Feldman, in r²SCAN+rVV10 without spin, by our plane-wave PAW DFT code. That relaxed the cell's atoms again at its volume, to 0.003 eV/Å, and found its force constants by perturbation theory, at 500 eV and the k-point (¼, ¼, ¼). They were interpolated to 4×4×4 wavevectors, with the long-ranged forces of the Born charges. A mode's diffusivity sums its couplings to the others by the heat flux, and we gave that sum's delta function a Gaussian's standard deviation of 2.3 meV, which is four spacings of the lower half of the modes. The modes have Bose–Einstein statistics, and the structure is frozen at every temperature. Anharmonicity, the long free paths of sound waves, any electrons' heat and a film's interfaces are left out.", "known_error": "It failed its check, and can read far too low. For 17 films of silicon nitride, silicon and carbon at room temperature, it gave a median 0.7 of the measured value, and 0.4 to 1.0 for eight in ten. It told them apart no better than one constant does. Hydrogenated silicon came out at a third of the measured value, and a bulk diamond-like carbon at under a tenth. Three carbon films read 0.8 to 1.5 at room temperature, and 0.4 to 0.9 at 100 K.", "cautions": ["Some of these results are doubtful; see the notes after them."], "at_300_k_w_per_m_k": 1.7, "along_x_y_and_z_at_300_k_w_per_m_k": [2.0, 1.28, 1.83], "by_temperature_w_per_m_k": {"100 K": 0.462, "150 K": 0.83, "200 K": 1.18, "250 K": 1.47, "300 K": 1.7, "400 K": 2.03, "500 K": 2.24, "600 K": 2.37}, "notes_on_the_results": {"cautions": ["In this cell, halving or doubling the Gaussian changes the value at 100 K by 25%."]}}, "dielectric_response": {"method": "Perturbation theory in r²SCAN+rVV10 by our DFT code, on a shifted 2×2×2 mesh, with the ions' part from the harmonic modes at Γ. One soft mode can dominate that part in a cell.", "known_error": "These weren't checked against measurements, and defect levels in a quenched cell's gap can inflate them. In 16 cells the electronic constant was a median 7% above that of a method in VASP, and the static one 11%.", "electronic_dielectric_constant": 10.0, "static_dielectric_constant": 14.5, "mean_born_charges_e": {"B": 0.99, "N": -2.42}}, "notes_on_the_results": {"remarks": ["2 of the 6 melts ended with crystallites or stacked layers, and are left out."]}, "run_times": ["r²SCAN+rVV10 relaxation, perturbation theory with a field and Allen–Feldman sums in our DFT code (100 atoms): 433 s on 16 vCPUs (AMD EPYC)."]}